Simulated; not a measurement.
{"formula": "Hf2NbBi", "space_group": "P4/mmm", "property": "electric field gradients and quadrupole couplings", "method": {"name": "r²SCAN", "program": "dft", "known_error": "In our tests on 74 crystals, 83 quadrupole couplings of various elements lay typically 10% from the measured ones, and within 25% four times in five, though small ones can be far off."}, "notes": ["The gradients are for atoms at rest. Vzz is the tensor's principal value of largest size. A coupling is the size of eQVzz/h, for the isotope's tabulated quadrupole moment Q (Stone, IAEA, INDC(NDS)-0833, 2021, and for Bi arXiv:2503.19488). The gradients are calculated with harder PAW data than usual, which can change the gradients at elements other than Bi by about a tenth.", "Spin–orbit coupling is left out, which can move the gradients at and beside Hf and Bi. In our tests it moved some heavy elements' by next to nothing, and Bi's in Bi₂Se₃ by over half."], "caution": "Some of these results are doubtful; see the notes after them.", "structure": {"cell": {"a": 3.672, "c": 6.365}, "sites": [["Hf", "2g", 0, 0, 0.2372], ["Nb", "1c", 0.5, 0.5, 0], ["Bi", "1d", 0.5, 0.5, 0.5]], "relaxed_in": "r²SCAN", "starting_structure": "a calculated one from the Open Quantum Materials Database"}, "values": {"sites": {"Hf": {"Vzz_1e21_V_per_m2": -7.01, "asymmetry": 0.0, "isotope": "177Hf", "quadrupole_coupling_size_MHz": 572, "highest_NQR_line_MHz": 122}, "Nb": {"Vzz_1e21_V_per_m2": 14.1, "asymmetry": 0.0, "isotope": "93Nb", "quadrupole_coupling_size_MHz": 109, "highest_NQR_line_MHz": 18.2}, "Bi": {"Vzz_1e21_V_per_m2": 15.9, "asymmetry": 0.0, "Vzz_axis": "along c (towards a neighbouring Nb)", "isotope": "209Bi", "quadrupole_coupling_size_MHz": 163, "highest_NQR_line_MHz": 27.1}}}, "ground_state": {"method": "r²SCAN", "program": "dft", "energy_above_hull_meV_per_atom": 0, "magnetic_order": "none"}, "notes_on_the_results": {"notes": ["By Löwdin's projections, Bi's p orbital along the axis of Vzz holds 1.17 electrons, and the two across it 1.22 each on average. These counts move charge from anions to cations, so they compare only between sites with like neighbours, and to about 0.03 electron. In our tests an imbalance of under 0.2 electron followed the gradient poorly.", "At Hf and Nb, a coarser mesh of k-points may change the gradient by up to a quarter, or by 0.04 × 10²¹ V/m² where it is small."]}, "run_times": {"this_property": ["r²SCAN single point with electric field gradients (4 atoms, 11,616 k-points, 800 eV cutoff): 51 s on 16 vCPUs (AMD EPYC).", "r²SCAN single point with electric field gradients (4 atoms, 4,356 k-points, 800 eV cutoff): 63 s on 4 vCPUs (AMD EPYC).", "r²SCAN single point (4 atoms, 2,366 k-points): 24 s on 4 vCPUs (AMD EPYC).", "Together these used 19 vCPU-minutes."]}}